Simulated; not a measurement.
{"step": "OOH* → O2* + H*", "face": "Rh(111)", "about": "Part of a network of reactions for the thermal atomic layer deposition of Rh on itself. The slab was cut from the crystal at rev-vdW-DF2's lattice (a = 3.811 Å), and is 6.6 Å thick, with its lowest 50% of atoms held. In rev-vdW-DF2's tests of this slab with Cl, CO and an adatom, a finer k-mesh than the energies' moved an energy of adsorption by up to 0.01 eV (0.6%), a wider cell (where the site was the same) by 0.04 eV (2.1%), and more held layers by 0.06 eV (3.0%), where the percentages are of those energies' mean size. The clean slab has no moment in rev-vdW-DF2, but r²SCAN+rVV10 has a magnetic state that is 3 meV an atom lower, which isn't used.", "method": "Plane-wave PAW DFT in our DFT code. rev-vdW-DF2 made the structures and vibrations, from starts that learned potentials proposed, and r²SCAN+rVV10, optB88-vdW and RPBE are single points on those structures. optB88-vdW is close kin to rev-vdW-DF2, so their agreement shows little, and RPBE has no dispersion, so it binds large fragments too weakly. A star marks what is adsorbed. Each fragment is alone in its cell on a clean face, where a film that grows is crowded and rough. Energies are electronic, with no zero-point energy unless they say so. The slab is Rh64, with its lowest 32 atoms held, in a cell of 1.01 nm² by 22.5 Å, with a dipole correction. Its k-mesh is 2×2 shifted for structures and 3×3 shifted for energies, which are extrapolated from a Gaussian smearing of 0.2 eV. Each energy had a search for lower electronic states. rev-vdW-DF2's also tested for a magnet, and the other methods have spin only where it found one. Wavenumbers are with the slab held still, so by the reduced mass the stretch of a bond to one of its atoms is too low, by up to about half where that atom is much the lighter. Reactants and products are each at their lowest found, and apart, from runs that aren't among those timed here. For a metal complex that any cycle doses, a whole silane, H2, O2, O3 and N2O, that is only among the forms in which it lands from the gas. Atoms count as bonded within 1.22 times the sum of their covalent radii plus 0.1 Å, and hollows of different stacking aren't told apart.", "search": "The learned potential PET-MAD began 36 scans and 80 guesses with the bonds half made, and refined the lowest. Another learned potential climbed from 32 copies of the lowest tops. A second search began from a low pose of OOH* that DFT had relaxed. DFT tried 1 of the lowest paths, and a lower one may exist. Moves between sites and conformers are taken to be faster than the step. One calculator jumped between all these structures, which is the likely cause of any warning on its trajectory's energy.", "known_errors": ["Against 15 barriers of small molecules on Ru, Rh, Ir and NiAl, derived from measurements (three are those of functionals that match molecular beams, one of them RPBE), the mean absolute error was 0.41 eV (46% of the mean size) in rev-vdW-DF2, 0.50 (55%) in r²SCAN+rVV10, 0.35 (39%) in optB88-vdW and 0.16 (18%) in RPBE. On average rev-vdW-DF2 put the 7 from the gas 0.56 eV (77%) too low, the 5 splittings on the surface 0.29 eV (31%) too low and the 3 recombinations 0.28 eV (22%) too high. In rev-vdW-DF2, 29 differences between them of over 0.2 eV (0.87 on average) were 58% off, and 86% had the right sign. So rev-vdW-DF2 missed our pass mark (0.2 eV and 25%, with differences under 50% off and 85% right in sign). RPBE met it. Trends between faces are barely tested. No measured case had a halogen, a precursor or a large ligand, or was on Mo or a silicide.", "A random 162 steps were searched again on PET-MAD alone, about three times as hard and from another seed. In rev-vdW-DF2 its top was over 0.1 eV lower (about 14% of a typical barrier) in 24, and that much higher in 11. Only 10 of the lower ones were converged saddles that lead to the products, and those were at most 0.5 eV lower.", "As a test of the program alone, VASP made r²SCAN+rVV10 single points on the same structures for 1099 steps of smaller fragments without spin. Its barriers differed from our DFT code's by a mean 0.004 eV (0.6% of their mean size), and by at most 0.03."], "outcome": "On the lowest proposed path DFT couldn't converge this step's saddle, so the barrier is only an estimate, which may be too high or too low. The top is no stationary point: DFT relaxed it with its reacting coordinates held where PET-MAD's path was highest, and with springs on any other bond within the adsorbate that was about to part. ", "reaction_energy_eV": {"rev-vdW-DF2": -0.44, "r²SCAN+rVV10": -0.6, "RPBE": -0.27, "signs": "agree"}, "in_rev-vdW-DF2": {"apart": {"OOH*": "O to 3 Rh", "H*": "H to 3 Rh", "O2*": "O to 2 Rh; O to 1 Rh"}, "at_the_top": {"bonds_to_the_slab_Å": {"O1–Rh(s)": [2.1, 2.11], "O2–Rh(s)": [2.04], "H3–Rh(s)": [1.72, 2.0]}, "own_bonds_Å": {"O1–O2": 1.46}, "bader_charge_e": -0.66, "bader_charges_e": {"O1": -0.41, "H3": 0.12}, "work_function_eV": {"clean": 5.43, "with_it": 5.68}, "d_band_centre_of_the_bonded_atoms_when_clean_eV": -1.77, "largest_move_of_a_slab_atom_Å": 0.09, "wavenumbers_cm-1": "471i 199 233 285 365 435 512 665 844", "structure_Å": "O1 0.00 0.00 1.67; O2 -0.14 -1.43 1.93; H3 -1.46 -1.80 1.26; Rh(s) -1.32 0.34 0.05; Rh(s) 1.35 0.27 0.08; Rh(s) 0.08 -2.13 0.03; Rh(s) -2.66 -2.08 0.06"}}, "run_times": ["a search for a fragment's poses with the learned potential PET-MAD (67 atoms): 248 s on 16 vCPUs (AMD EPYC).", "a search for a step's saddles with the learned potential PET-MAD, 2 runs (67 atoms): 3,679 to 3,702 s each on 16 vCPUs (AMD EPYC, Intel Xeon).", "rev-vdW-DF2 search for a saddle and its ends in our DFT code, with the learned potential PET-MAD choosing the steps, 3 runs (67 atoms): 891 to 2,031 s each on 16 vCPUs (AMD EPYC).", "rev-vdW-DF2 relaxation of a slab in our DFT code (64 atoms): 27 s on 16 vCPUs (AMD EPYC).", "rev-vdW-DF2 single point on a slab in our DFT code, with a search for lower electronic states, 3 runs (64 to 67 atoms): 21 to 316 s each on 16 vCPUs (AMD EPYC).", "r²SCAN+rVV10 single point on a slab in our DFT code, with a search for lower electronic states, 2 runs (64 to 67 atoms): 103 to 176 s each on 16 vCPUs (AMD EPYC).", "optB88-vdW single point on a slab in our DFT code, with a search for lower electronic states, 2 runs (64 to 67 atoms): 43 to 60 s each on 16 vCPUs (AMD EPYC).", "RPBE single point on a slab in our DFT code, with a search for lower electronic states, 2 runs (64 to 67 atoms): 26 to 53 s each on 16 vCPUs (AMD EPYC).", "searches for saddles and their ends with a learned potential, and not DFT (67 atoms): 11 s on one shared H100.", "rev-vdW-DF2 force constants of an adsorbate by finite differences in our DFT code (67 atoms): 241 s on 16 vCPUs (AMD EPYC)."]}